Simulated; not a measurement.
{"formula": "TlTmCdCl6", "space_group": "P-31c", "property": "refractive index and optical absorption", "method": {"name": "r²SCAN+rVV10 by independent particles, moved to HSE06's gap, without excitons, local fields, phonons or spin–orbit coupling", "program": "our DFT code", "known_error": "We have no test with 4f electrons held in the core, and in our tests on 54 other crystals with direct gaps over 1.2 eV, it missed the refractive index measured below the gap by 3% on average."}, "notes": ["If p, d or f levels of Tl form a band edge, spin–orbit coupling mixes them, which can brighten a weak or forbidden transition, though not one that parity forbids, and can shrink the spread between polarisations. The 4f electrons of Tm are held in the core, so every transition from or to them is missing, and the real crystal can absorb light below these onsets.", "The onsets rest on HSE06's gap, which is too narrow in such halides, and leave out excitons, which lower a real edge and so take back part of that error. In our tests on five, that gap lay from 1.5 eV under the measured edge of absorption to 0.3 above it.", "In our tests on five halides of Tl or Pb, HSE06's gap with the coupling was 0.4 to 1.0 eV narrower than the measured one.", "The remaining notes are on the crystal's structure and ground state.", "Tm is calculated as trivalent, with its 4f electrons held in the core, so their moment and levels are left out. Its PAW file is pslibrary's, regenerated with an added f projector that was set by agreement with VASP.", "Tm's empty 4f level may really lie below the conduction band, and narrow the gap.", "The gap in r²SCAN+rVV10 is usually too narrow, unless a real 4f level lies inside it.", "The ground state's values with spin–orbit coupling are our DFT code's without it, plus the changes that VASP finds in r²SCAN, since our DFT code can't add it with our PAW files that hold 4f electrons in the core."], "values": {"refractive_index_at_long_wavelengths": 1.8, "electronic_permittivity": 3.25, "refractive_index_at_589_nm": 1.84, "birefringence_at_long_wavelengths": 0.005, "birefringence_at_589_nm": 0.005, "abbe_number": 31, "onset_of_direct_absorption_at_1_per_μm_eV": 4.99, "onset_above_band_gap_eV": 0.27, "onset_of_direct_absorption_at_10_per_μm_eV": 5.82, "direct_absorption_at_589_nm_per_μm": 0, "efficiency_of_an_ideal_solar_cell_0.5_μm_thick_by_direct_absorption_percent": 0.0}, "structure": {"cell": {"a": 6.812, "c": 13.372}, "sites": [["Tl", "2b", 0, 0, 0], ["Tm", "2c", "1/3", "2/3", 0.25], ["Cd", "2d", "2/3", "1/3", 0.25], ["Cl", "12i", 0.0036, 0.3781, 0.1375]], "relaxed_in": "r²SCAN+rVV10", "starting_structure": "a calculated one from the Alexandria database"}, "ground_state": {"method": "r²SCAN+rVV10", "program": "our DFT code", "energy_above_hull_meV_per_atom": 21, "magnetic_order_without_4f_moments": "none"}, "notes_on_the_results": {"notes": ["Every transition is moved up by 0.65 eV, which makes the least direct gap 4.72 eV, as in HSE06. That is also its band gap.", "The transition across r²SCAN+rVV10's least direct gap, at Γ, is weak: its Kane energy 2|p|²/m is 0.74 eV, as a mean over polarisations (0.00 across c and 2.2 along c). The first transition at that point whose mean Kane energy is 1 eV or more lies 1.08 eV higher.", "Some polarisation reaches 1 per μm at 4.75 eV, and at 5.15 eV all of them do, a spread of 0.40 eV. By axis, it is first reached at 5.15 eV across c and 4.75 eV along c.", "Up to 12 eV, the mean ε₂, smoothed by 0.1 eV, has peaks of 0.53 at 5.4 eV, 3.9 at 6.1 eV, 4.7 at 7.0 eV and 4.4 at 10.0 eV."]}, "run_times": {"this_property": ["Our DFT code, HSE06 single point with band energies (18 atoms, 12 k-points, bands at 3 k-points): 2.1 min on 16 vCPUs (Intel Xeon).", "Our DFT code, r²SCAN+rVV10 single point with independent-particle optics (18 atoms, 48 k-points, 191 bands, k·p interpolation between the k-points): 1.7 min on 4 vCPUs (Intel Xeon).", "Our DFT code, r²SCAN+rVV10 single point with independent-particle optics (18 atoms, 48 k-points, 1 k-point for the optics, 56 empty bands): 47 s on 4 vCPUs (Intel Xeon).", "Together these used 44 vCPU-minutes."]}}